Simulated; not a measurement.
{"formula": "Zn2PdF8", "space_group": "C2/m", "property": "elastic stiffness", "method": {"name": "r²SCAN, from the stresses under strains of about 1% with the atoms relaxed, at 0 K", "program": "dft", "known_error": "In our tests of r²SCAN on semiconductors and insulators without moments, the bulk modulus was typically 6% from the measured one (167 crystals), and the shear modulus 4%, mostly too high (57)."}, "notes": ["The constants are the independent ones, in Voigt's notation, with x along a and y in the plane of a and b.", "The first three moduli are a polycrystal's, as Hill's means of Reuss's and Voigt's bounds, and they give the sound speeds and the Debye temperature. The hydrostatic bulk modulus is a single crystal's, in the limit of zero pressure. The minimum conductivity is Cahill's estimate of what vibrations alone would carry in the same solid fully disordered, at high temperature, and isn't the crystal's.", "An elastically stable crystal can still have unstable vibrations.", "The remaining notes are on the crystal's structure and ground state.", "In our tests on compounds of Rh, Ir, Pd, Pt or Au with oxygen or a halogen, the gap in r²SCAN was typically 30 to 50% narrower than HSE06's, which may itself be too wide."], "values": {"bulk_modulus_GPa": 80.6, "shear_modulus_GPa": 25.4, "young_modulus_GPa": 69.0, "poisson_ratio": 0.36, "elastically_stable": true, "elastic_constants_GPa": {"C11": 123, "C12": 44.2, "C13": 64.0, "C22": 172, "C23": 48.6, "C33": 121, "C44": 25.4, "C55": 14.1, "C66": 19.7, "C15": 10.3, "C25": -3.6, "C35": -1.5, "C46": -4.9}, "density_g_per_cm3": 4.96, "hydrostatic_bulk_modulus_GPa": 80.0, "bulk_modulus_bounds_GPa": [80.0, 81.1], "shear_modulus_bounds_GPa": [21.7, 29.1], "universal_anisotropy_index": 1.7, "bulk_over_shear_modulus": 3.17, "young_moduli_along_x_y_z_GPa": [78.0, 146, 81.4], "linear_compressibilities_along_x_y_z_per_TPa": [4.87, 3.3, 4.33], "longitudinal_sound_speed_km_per_s": 4.8, "transverse_sound_speed_km_per_s": 2.26, "mean_sound_speed_km_per_s": 2.55, "debye_temperature_K": 333, "minimum_lattice_thermal_conductivity_W_per_m_K": 1.0}, "structure": {"cell": {"a": 9.19, "b": 6.773, "c": 4.188, "beta": 91.94}, "sites": [["Zn", "4i", 0.3791, 0, 0.2353], ["Pd", "2a", 0, 0, 0], ["F", "4i", 0.1687, 0, 0.2823], ["F", "4i", 0.4025, 0, 0.7369], ["F", "8j", 0.103, 0.2026, 0.7774]], "relaxed_in": "r²SCAN", "starting_structure": "a calculated one from the Alexandria database"}, "ground_state": {"method": "r²SCAN", "program": "dft", "energy_above_hull_meV_per_atom": 58, "magnetic_order": "none"}, "run_times": {"this_property": ["r²SCAN relaxation in a fixed cell for the elastic constants, 9 runs (11 atoms, 147 k-points): from 7 s to 15 s (both of those: 4 steps) on 16 vCPUs (AMD EPYC), summing to 99 s."]}}